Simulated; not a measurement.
{"subject": "A step of wet etching: the Si–H bond of Si(CH₃)₃–H, attacked in water by HF₂⁻, with 3 further water molecules", "context": "The cluster is a free molecule that stands for one site of hydrogen-rich SiC or SiCO, with no lattice to hold it. The etchant is met in buffered and dilute HF. Clusters and etchants are crossed systematically, so this needn't be a workable etch, and one step's rate isn't a film's etch rate.", "cluster_smiles": "C[Si:1](C)(C)[H:2]", "etchant_smiles": "[F-:3].F", "numbered_atoms": "1 is the centre, 2 leaves it, and 3 or an atom like it attacks. Protons on N, O, S and halogens are free to move, so the names are of the starting forms.", "total_charge": -1, "method": {"search": "A learned potential (OrbMol-v2), with a correction for the solvent that we fitted to DFT, searched at random for the complexes, intermediates and saddles, with protons passing directly or by way of the other molecules. It kept only paths on which the named etchant breaks the named bond, though a water may bind the centre too, and which leave the cluster's other bonds whole. So an attack by another of the molecules, on another bond or on a capping group may be faster. Most of that search ran on a quicker network that we taught to copy the potential, which then refined the lowest. All structures are closed shells, so no path by way of radicals, or of the solid's own electrons and holes, was searched.", "structures_and_vibrations": "B3LYP-D4 in PySCF, in a C-PCM continuum of water with SMD's radii (but at least 2 Å for metals), then converged the lowest candidates, followed each saddle downhill to both its ends by relaxations in short steps, and gave the vibrations, by differences of its forces. Its basis is def2-SVP on H to F, and def2-TZVP on heavier atoms without the main groups' f functions, with diffuse functions on N, chalcogens and halogens. Every structure, vibration and energy here is from DFT or beyond. ", "energies": "Final energies are single points by PySCF, in the def2-TZVPD basis with density fitting, in SMD's continuum of water at 25 °C, with SMD18's radii for Br and I and at least 2 Å for each metal. Elements past Kr have def2's scalar-relativistic core potentials, and there is no other relativity, no spin–orbit coupling and no counterpoise correction. The second continuum is C-PCM, with 1.2 times the van der Waals radii (1.32 Å for H, and at least 2.4 Å for metals) and no surface tensions. The values in a vacuum are on the same structures. There most ions with two or more negative charges don't bind their last electrons, which only the basis holds in. CCSD(T) is a composite estimate of its basis limit in a vacuum, with ωB97M-V's solvation energy added: Hartree–Fock in quadruple zeta, MP2's correlation extrapolated from triple and quadruple zeta (both by PySCF), and Psi4's DLPNO-CCSD(T) less its local MP2 in triple zeta, with its normal cut-offs, but for a tight one on pairs and looser ones on triples. The bases are jun-cc-pV(n+d)Z for H, B to F and Al to Cl, cc-pwCVnZ for the d block, and aug-cc-pwCVnZ less its highest diffuse shell for the heavier p block, with core potentials from Cu on. The d block's outer cores and the heavier p block's d shells are correlated, and other cores are frozen. On 14 small reactions of ours, the local approximation was 0.014 eV (0.6% of their mean size) from canonical CCSD(T) on average, and at most 0.04 eV (3%), and bound every complex a little too weakly.", "charges_and_bond_orders": "Charges, Wiberg's bond orders (both in intrinsic atomic orbitals) and frontier levels are ωB97M-V's in SMD. Atoms are numbered by their lines in that point's own structure, and angles are in degrees.", "free_energies": "A free energy adds to each method's energy the zero-point and thermal terms of a rigid rotor and harmonic oscillator, with Grimme's free-rotor entropy for soft modes, at 1 mol/L. Each state is the lowest arrangement that was found for it, with no symmetry number or entropy of conformers, so values are for one bond. Changes of conformer and of hydrogen bonds, the moves of protons away from an intermediate's centre or within the reactants' and products' complexes, and a metal's uptake of water are all taken to be fast.", "barriers_and_rates": "The barrier is the largest rise in free energy along the path, from the separate reactants, their complex, or any intermediate that is reached before that rise's top. B3LYP-D4, with estimated thermal terms, judges which minima off the path are so reached. But where such a minimum seemed deep enough to raise the barrier, and its way in lay within about 30 kJ/mol of that top, ωB97M-V at 25 °C settles it for all methods. Every method's barrier is along the path that is lowest by ωB97M-V, which needn't be its own lowest. Rates are Eyring's, with no tunnelling or recrossing. The continuum is that of pure water at 25 °C at every temperature, which is a rough stand-in for a hot or concentrated bath, and its own entropy is counted in the energy. Bringing molecules together costs a gas's entropy here, so a barrier from the separate reactants probably grows too fast with temperature, by roughly 15 kJ/mol in 100 K, and these rates give no reliable activation energy."}, "known_errors": "These calculations missed their check against measurements, in every method. On 31 measured rates of molecules in water, ωB97M-V's barriers are 13 kJ/mol (17%) off on average, which is over a hundredfold in rate. It orders 49 of 53 clearly different pairs of molecules' rates rightly, but its differences are about as far off as the measured ones are large. Against 19 etch rates of Si, Ge and their compounds, each taken as one site's barrier, it's 27 kJ/mol (30%) off, and orders only 16 of 21 clear pairs rightly, so it doesn't predict selectivities. Its 22 activation energies are 30 kJ/mol (51%) too low on average. No molecule tested an oxidation, fluoride's attack on Si, or any bond of Si or Ge but Si–O, and nothing tested HfO₂, ZrO₂, a low-k film or any III–V compound but AlN. For Si–Si and Si–H bonds, ωB97M-V's barriers are 4 kJ/mol (5%) off on average against five etch rates of silicon, in baths with no oxidant. In our own tests, three new searches in place of the one, with an earlier and less thorough way of following them up, moved 102 barriers by 4 kJ/mol (6%) on average, 13 of them by over 10, and by at most 26. Converging and vibrating the structures again in a triple-zeta basis on every atom moved 21 smaller cases' barriers by 1.2 kJ/mol (1.4%) on average, and by at most 4. The forces leave out the grid's response. Adding it, on a finer grid, moved 34 structures' free energies by 0.3 kJ/mol on average (0.4% of a typical barrier), and by at most 3.", "separate_reactants": {"about": "The zero of every level is the cluster alone at 1 mol/L, and the etchant together with its waters at 1 mol/L, each in the continuum. The etchant's waters are arranged as in a further search, for forms with fewer hydrogen bonds, whose softer vibrations lower the free energy. ", "cluster": {"centre": "Si2", "centre's_charge": 1.24, "centre's_neighbours": [{"atoms": "Si2–H8", "group": "H, which leaves", "length_ang": 1.496, "bond_order": 0.91, "charge": -0.2}, {"atoms": "Si2–C1", "group": "CH₃", "length_ang": 1.874, "bond_order": 0.87, "charge": -0.89, "angle_from_the_leaving_atom": 108}, {"atoms": "Si2–C3", "group": "CH₃", "length_ang": 1.875, "bond_order": 0.87, "charge": -0.89, "angle_from_the_leaving_atom": 108}, {"atoms": "Si2–C4", "group": "CH₃", "length_ang": 1.875, "bond_order": 0.87, "charge": -0.89, "angle_from_the_leaving_atom": 108}], "highest_filled_eV": -10.604, "lowest_empty_eV": 1.305}, "etchant_with_its_waters": {"molecules": "HF₂⁻ + 3 H₂O", "highest_filled_eV": -11.33, "imaginary_modes_counted_as_real_per_cm": ["52i"]}}, "mechanism": "direct: no adduct of the new group was found to lie on the path", "lowest_path_found": [{"point": "the reactants' complex", "molecules": "SiC₃H₁₀ + HF₂⁻ + 3 H₂O", "free_energy_at_25_C_kJ_per_mol": {"ωB97M-V": 35.5, "PBE0-D3(BJ)": 32.8, "r²SCAN-D4": 30.4, "LC-ωPBE-D3(BJ)": 36.6, "CCSD(T)": 41.0, "ωB97M-V in C-PCM": 39.7}, "energy_without_thermal_terms_by_ωB97M-V_kJ_per_mol": -24.6, "centre": "Si2", "centre's_charge": 1.23, "centre's_neighbours": [{"atoms": "Si2–H5", "group": "H, which leaves", "length_ang": 1.497, "bond_order": 0.91, "charge": -0.19}, {"atoms": "Si2–C1", "group": "CH₃", "length_ang": 1.873, "bond_order": 0.87, "charge": -0.89, "angle_from_the_leaving_atom": 108}, {"atoms": "Si2–C3", "group": "CH₃", "length_ang": 1.874, "bond_order": 0.87, "charge": -0.89, "angle_from_the_leaving_atom": 108}, {"atoms": "Si2–C4", "group": "CH₃", "length_ang": 1.874, "bond_order": 0.87, "charge": -0.89, "angle_from_the_leaving_atom": 108}]}, {"point": "saddle 1", "what": "Between the two ends of its descents, Si2–F6 forms, Si2–H5 breaks and H20 moves from F7 to H5.", "unstable_mode_per_cm": "314i", "that_mode_mostly_changes": ["F7–H20", "H5–H20", "Si2–H5"], "free_energy_at_25_C_kJ_per_mol": {"ωB97M-V": 106.0, "PBE0-D3(BJ)": 106.8, "r²SCAN-D4": 94.7, "LC-ωPBE-D3(BJ)": 114.2, "CCSD(T)": 115.9, "ωB97M-V in C-PCM": 106.6}, "energy_without_thermal_terms_by_ωB97M-V_kJ_per_mol": 51.3, "centre": "Si2", "centre's_charge": 1.45, "centre's_neighbours": [{"atoms": "Si2–H5", "group": "H₂, which leaves", "length_ang": 1.86, "bond_order": 0.32, "charge": -0.31}, {"atoms": "Si2–C1", "group": "CH₃", "length_ang": 1.881, "bond_order": 0.85, "charge": -0.88, "angle_from_the_leaving_atom": 84}, {"atoms": "Si2–C3", "group": "CH₃", "length_ang": 1.88, "bond_order": 0.85, "charge": -0.89, "angle_from_the_leaving_atom": 87}, {"atoms": "Si2–C4", "group": "CH₃", "length_ang": 1.881, "bond_order": 0.85, "charge": -0.89, "angle_from_the_leaving_atom": 87}, {"atoms": "Si2–F6", "group": "F", "length_ang": 1.805, "bond_order": 0.41, "charge": -0.6, "hydrogen_bonds_accepted": 2, "angle_from_the_leaving_atom": 178}], "other_changing_bonds": [{"atoms": "H5–H20", "length_ang": 1.008, "bond_order": 0.43}, {"atoms": "F7–H20", "length_ang": 1.147, "bond_order": 0.4}]}, {"point": "the products' complex", "molecules": "SiC₃H₉F + F⁻ + H₂ + 3 H₂O", "free_energy_at_25_C_kJ_per_mol": {"ωB97M-V": -48.4, "PBE0-D3(BJ)": -37.1, "r²SCAN-D4": -52.3, "LC-ωPBE-D3(BJ)": -40.5, "CCSD(T)": -45.3, "ωB97M-V in C-PCM": -39.4}, "energy_without_thermal_terms_by_ωB97M-V_kJ_per_mol": -87.7, "centre": "Si2", "centre's_charge": 1.64, "centre's_neighbours": [{"atoms": "Si2–H5", "group": "H₂, which leaves", "length_ang": 3.979, "bond_order": 0, "charge": 0.0}, {"atoms": "Si2–C1", "group": "CH₃", "length_ang": 1.855, "bond_order": 0.85, "charge": -0.92}, {"atoms": "Si2–C3", "group": "CH₃", "length_ang": 1.855, "bond_order": 0.85, "charge": -0.91}, {"atoms": "Si2–C4", "group": "CH₃", "length_ang": 1.855, "bond_order": 0.85, "charge": -0.91}, {"atoms": "Si2–F6", "group": "F", "length_ang": 1.667, "bond_order": 0.58, "charge": -0.58, "hydrogen_bonds_accepted": 2}]}], "barrier": {"at_25_C_kJ_per_mol": {"ωB97M-V": 106.0, "PBE0-D3(BJ)": 106.8, "r²SCAN-D4": 94.7, "LC-ωPBE-D3(BJ)": 114.2, "CCSD(T)": 115.9, "ωB97M-V in C-PCM": 106.6}, "range_over_the_methods_kJ_per_mol": 21.2, "that_range_as_percent_of_ωB97M-V's_barrier": 20, "by_ωB97M-V_it_runs": "from the separate reactants to saddle 1", "its_parts_by_ωB97M-V_kJ_per_mol": {"energy_in_a_vacuum": 32.4, "the_continuum": 18.8, "zero_point_energy": 1.6, "thermal_enthalpy": -1.2, "minus_T_times_entropy": 54.4}, "the_same_rise_by_the_structures'_B3LYP-D4_kJ_per_mol": 120.9}, "rates": [{"celsius": 25, "barrier_by_ωB97M-V_kJ_per_mol": 106.0, "log10_of_the_rate_per_second_with_1_mol_per_L_of_etchant": {"ωB97M-V": -5.8, "PBE0-D3(BJ)": -5.9, "r²SCAN-D4": -3.8, "LC-ωPBE-D3(BJ)": -7.2, "CCSD(T)": -7.5, "ωB97M-V in C-PCM": -5.9}, "log10_of_the_dilute_rate_constant_from_the_separate_reactants_by_ωB97M-V_L_per_mol_s": -5.8}, {"celsius": 80, "barrier_by_ωB97M-V_kJ_per_mol": 116.1, "log10_of_the_rate_per_second_with_1_mol_per_L_of_etchant": {"ωB97M-V": -4.3, "PBE0-D3(BJ)": -4.4, "r²SCAN-D4": -2.6, "LC-ωPBE-D3(BJ)": -5.5, "CCSD(T)": -5.8, "ωB97M-V in C-PCM": -4.4}}], "net_reaction": {"about": "That bond's reaction with the neutral reagent, between separate molecules in the continuum with no explicit water, each at 1 mol/L but for water, which is pure. Against eight measured equilibria, ωB97M-V's net reactions are 28 kJ/mol (109%) too favourable for the four in which HF replaces a borate's OH, and 6 (47%) off on average for the rest. Against the NBS tables (Wagman et al., J. Phys. Chem. Ref. Data 11, Suppl. 2, 1982), ωB97M-V in SMD hydrates a lone HF 14 kJ/mol (43%) too weakly, and a water 4 kJ/mol (16%) too strongly, which by itself makes the side with HF too high.", "smiles": "C[SiH](C)C + F >> C[Si](C)(C)F + [H][H]", "free_energy_at_25_C_kJ_per_mol": {"ωB97M-V": -122.8, "PBE0-D3(BJ)": -112.9, "r²SCAN-D4": -128.9, "LC-ωPBE-D3(BJ)": -117.8, "CCSD(T)": -119.8, "ωB97M-V in C-PCM": -126.5}, "energy_without_thermal_terms_by_ωB97M-V_kJ_per_mol": -117.8}, "other_saddles_or_held_points": {"about": "These are the structures' own B3LYP-D4 energies, with no thermal terms, above the reactants' complex. None is on the paths above.", "list": [{"between": ["the products' complex", "an adduct"], "is_a_saddle": true, "energy_kJ_per_mol": 86.7, "changing_bonds_ang": ["Si–H 1.83", "Si–F 1.81", "H–H 1.03", "F–H 1.12"]}, {"between": ["the reactants' complex", "an adduct"], "is_a_saddle": true, "energy_kJ_per_mol": 86.7, "changing_bonds_ang": ["Si–F 2.22"]}]}, "starts_in_the_search": 9448, "series": ["Si–H, with H or CH₃ on the centre, in which what changes is the number of CH₃ groups on the centre", "Si(CH₃)₃–H with each etchant"], "structures_ang": {"the separate cluster": ["C -0.802 -1.274 -0.955", "Si 0.123 0.254 -0.388", "C -0.971 1.323 0.696", "C 1.690 -0.223 0.523", "H -1.103 -1.887 -0.088", "H -1.715 -1.003 -1.512", "H -0.175 -1.900 -1.612", "H 0.505 1.048 -1.597", "H -1.276 0.770 1.601", "H -1.886 1.628 0.161", "H -0.444 2.236 1.018", "H 2.350 -0.835 -0.114", "H 2.254 0.670 0.840", "H 1.449 -0.810 1.425"], "the reactants' complex": ["C 1.320 -0.784 -0.584", "Si 1.319 0.948 -1.297", "C 1.360 2.228 0.071", "C -0.176 1.206 -2.398", "H 2.552 1.112 -2.132", "F -1.362 -3.308 0.832", "F -0.067 -2.606 2.578", "O -2.357 -1.307 -0.616", "O -2.168 0.784 1.258", "O 0.089 0.046 2.770", "H 0.418 -0.947 0.027", "H 1.329 -1.544 -1.383", "H 2.200 -0.951 0.058", "H 0.441 2.168 0.677", "H 1.430 3.249 -0.339", "H 2.221 2.067 0.741", "H -1.104 1.130 -1.807", "H -0.217 0.448 -3.197", "H -0.157 2.202 -2.871", "H -0.713 -2.959 1.705", "H -1.971 -2.066 -0.113", "H -1.710 -1.115 -1.311", "H -2.238 0.069 0.588", "H -1.375 0.546 1.787", "H 0.076 -0.940 2.698", "H 0.863 0.323 2.257"], "saddle 1": ["C 1.041 -0.703 -2.158", "Si 0.178 0.420 -0.920", "C 0.811 2.170 -0.655", "C -1.527 -0.058 -0.285", "H -0.688 1.077 -2.429", "F 1.048 -0.253 0.511", "F -2.189 2.602 -2.682", "O 0.594 -2.873 1.112", "O 0.258 0.620 2.976", "O -0.646 -2.018 3.512", "H 0.302 -1.320 -2.695", "H 1.766 -1.376 -1.674", "H 1.576 -0.104 -2.913", "H 1.503 2.239 0.199", "H 1.336 2.529 -1.556", "H -0.030 2.858 -0.473", "H -1.480 -0.641 0.647", "H -2.067 -0.653 -1.039", "H -2.128 0.846 -0.093", "H -1.390 1.794 -2.527", "H 1.441 -3.321 1.249", "H 0.831 -1.957 0.851", "H 0.564 0.370 2.078", "H -0.465 1.247 2.822", "H -0.400 -1.072 3.427", "H -0.239 -2.423 2.716"], "the products' complex": ["C 0.650 0.757 1.567", "Si -0.058 1.250 -0.075", "C -1.908 1.125 -0.126", "C 0.573 2.888 -0.675", "H 3.777 0.356 -0.641", "F 0.500 0.123 -1.170", "F -0.622 -3.476 -0.042", "O -1.801 -2.367 1.977", "O -1.355 -2.013 -2.077", "O 1.742 -2.368 -0.148", "H 1.751 0.763 1.545", "H 0.319 1.470 2.341", "H 0.310 -0.248 1.862", "H -2.350 1.858 0.569", "H -2.296 1.336 -1.137", "H -2.248 0.121 0.175", "H 0.195 3.116 -1.685", "H 1.675 2.903 -0.700", "H 0.236 3.689 0.005", "H 0.854 -2.817 -0.089", "H -1.710 -1.413 1.838", "H -1.342 -2.783 1.193", "H -0.795 -1.229 -1.965", "H -1.102 -2.595 -1.309", "H 3.471 1.048 -0.720", "H 1.532 -1.493 -0.511"]}, "run_times": ["search by a learned potential (OrbMol-v2) plus a model of solvation (26 atoms): 713 s on 32 vCPUs (AMD EPYC).", "convergence of saddles, with the descents to their ends, by B3LYP-D4 in C-PCM water, in PySCF, 3 runs (26 atoms): 463 to 647 s each on 8 vCPUs (AMD EPYC, Intel Xeon).", "relaxation of the lowest candidates by B3LYP-D4 in C-PCM water, in PySCF, 2 runs (26 atoms): 369 to 435 s each on 8 vCPUs (AMD EPYC, Intel Xeon).", "vibrations by B3LYP-D4 in C-PCM water, in PySCF, 3 runs (26 atoms): 486 to 579 s each on 16 vCPUs (AMD EPYC, Intel Xeon).", "def2-TZVPD single points in PySCF, in four functionals in SMD water, and in ωB97M-V also in C-PCM and a vacuum, 10 runs (2 to 26 atoms): 5 to 684 s each on 4 vCPUs (AMD EPYC, Intel Xeon).", "search by a learned potential (OrbMol-v2) plus a model of solvation, 3 runs (12 to 14 atoms): 19 to 333 s each on 16 vCPUs (AMD EPYC, Intel Xeon).", "relaxation of the lowest candidates by B3LYP-D4 in C-PCM water, in PySCF, 5 runs (2 to 14 atoms): 12 to 105 s each on 4 vCPUs (AMD EPYC).", "vibrations by B3LYP-D4 in C-PCM water, in PySCF, 5 runs (2 to 14 atoms): 4 to 202 s each on 4 vCPUs (AMD EPYC).", "search by a learned potential (OrbMol-v2) plus a model of solvation, 2 runs (2 atoms): 11 to 13 s each on 4 vCPUs (AMD EPYC)."]}